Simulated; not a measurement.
{"formula": "Zr2Se", "space_group": "Pnnm", "property": "phonon spectrum", "method": {"name": "harmonic phonons by finite displacements in r²SCAN", "program": "The DFT code for the forces and phonopy 4.13 for the interpolation, with our own scripts for the force constants and sums", "known_error": "In our tests on crystals that r²SCAN makes metals without moments, the entropy at 298 K was typically 2% from the measured one and at worst 13% too low (13 crystals), the highest optical frequency at Γ, without any longitudinal shift, typically 4% and at worst 14% (14), and the zone's boundary wasn't tested."}, "notes": ["The force constants are from frozen waves at 8 distinct wavevectors, on a superlattice that is at least 7 Å across. The softest waves were calculated again with more k-points.", "The electrons are smeared by 0.15 eV, which weakens any anomaly that comes from the Fermi surface.", "On a superlattice under 10 Å across the displacements may be off by 5% or more, since it has few of the long waves on which they rest.", "The sums over the modes are given whether or not the crystal survives to each temperature, and leave out anharmonicity, thermal expansion and the electrons' part.", "The k-points can move a metal's low modes far: in our tests a denser mesh raised one by half in one metal, and made a large imaginary one real in another.", "An instability that the Fermi surface causes between the calculated wavevectors could be missed, as could a weak one to a uniform strain.", "The Debye temperature is that of a Debye spectrum with the same mean frequency, and can lie far from the usual one, which rests on the sound waves.", "The dispersion's lines are in the reciprocal axes of the conventional cell, and run from Γ up to the wave that doubles the primitive cell. A point with * is interpolated, which is least sure for the lowest branches, and can make a real mode imaginary. On a superlattice under 10 Å across, a low mode with * can be off by half or more, as one was in our test of HfVGe. Only the lowest and the highest modes are listed, and … stands for the rest.", "Wavevectors q are in the reciprocal axes of the conventional cell."], "caution": "The crystal's structure or ground state is in some doubt; see the notes after the results.", "structure": {"cell": {"a": 12.695, "b": 15.857, "c": 3.624}, "sites": [["Zr", "4g", 0.0322, 0.1105, 0], ["Zr", "4g", 0.0843, 0.5805, 0], ["Zr", "4g", 0.3002, 0.7038, 0], ["Zr", "4g", 0.3509, 0.4767, 0], ["Zr", "4g", 0.378, 0.9236, 0], ["Zr", "4g", 0.4213, 0.247, 0], ["Se", "4g", 0.078, 0.293, 0], ["Se", "4g", 0.1833, 0.8491, 0], ["Se", "4g", 0.2534, 0.0801, 0]], "relaxed_in": "r²SCAN", "starting_structure": "a measured one from the Crystallography Open Database"}, "values": {"has_imaginary_modes": false, "highest_frequency_cm-1": 249, "optical_frequencies_at_gamma_cm-1": [42, 49, 60, 66, 69, 74, 82, 83, 86, 87, 90, 92, 92, 96, 99, 99, 104, 105, 107, 111, 111, 112, 112, 112, 117, 122, 127, 132, 133, 134, 135, 137, 138, 140, 141, 144, 145, 146, 147, 148, 150, 152, 154, 156, 157, 158, 158, 163, 165, 165, 168, 168, 169, 171, 171, 175, 175, 178, 179, 180, 181, 181, 183, 185, 185, 188, 188, 188, 189, 190, 194, 195, 197, 197, 203, 205, 205, 207, 207, 210, 211, 211, 212, 212, 215, 215, 218, 219, 221, 222, 224, 226, 226, 227, 231, 232, 234, 235, 238, 238, 241, 246, 246, 248, 249], "frequencies_at_zone_boundary_cm-1": {"q = (0, 1/2, 0)": [26, 26, 37, 37, 52, 52, 62, 62, 75, 75, 84, 84, 87, 87, 90, 90, 94, 94, 105, 105, 108, 108, 109, 109, 113, 113, 120, 120, 125, 125, 134, 134, 135, 135, 138, 138, 139, 139, 145, 145, 148, 148, 151, 151, 151, 151, 155, 155, 163, 163, 163, 163, 165, 165, 166, 166, 175, 175, 175, 175, 178, 178, 181, 181, 185, 185, 185, 185, 185, 185, 187, 187, 190, 190, 196, 196, 203, 203, 206, 206, 209, 209, 210, 210, 212, 212, 214, 214, 216, 216, 221, 221, 221, 221, 226, 226, 229, 229, 234, 234, 236, 236, 240, 240, 246, 246, 249, 249], "q = (1/2, 0, 0)": [30, 30, 42, 42, 64, 64, 68, 68, 73, 73, 79, 79, 81, 81, 87, 87, 89, 89, 107, 107, 110, 110, 111, 111, 113, 113, 121, 121, 123, 123, 127, 127, 130, 130, 133, 133, 133, 133, 142, 142, 149, 149, 150, 150, 156, 156, 156, 156, 161, 161, 164, 164, 166, 166, 168, 168, 175, 175, 178, 178, 179, 179, 182, 182, 184, 184, 186, 186, 186, 186, 192, 192, 195, 195, 196, 196, 196, 196, 202, 202, 204, 204, 208, 208, 214, 214, 214, 214, 220, 220, 222, 222, 222, 222, 225, 225, 231, 231, 232, 232, 233, 233, 235, 235, 248, 248, 249, 249], "q = (1/2, 1/2, 0)": [50, 50, 51, 51, 52, 52, 61, 61, 70, 70, 73, 73, 84, 84, 85, 85, 100, 100, 103, 103, 104, 104, 110, 110, 118, 118, 119, 119, 120, 120, 124, 124, 128, 128, 134, 134, 140, 140, 146, 146, 147, 147, 152, 152, 156, 156, 162, 162, 164, 164, 165, 165, 166, 166, 168, 168, 168, 168, 173, 173, 175, 175, 179, 179, 183, 183, 186, 186, 189, 189, 196, 196, 196, 196, 197, 197, 199, 199, 200, 200, 208, 208, 209, 209, 211, 211, 214, 214, 219, 219, 222, 222, 223, 223, 226, 226, 231, 231, 231, 231, 233, 233, 235, 235, 248, 248, 249, 249], "q = (1/2, 1/2, 1/2)": [91, 91, 94, 94, 109, 109, 110, 110, 113, 113, 113, 113, 119, 119, 119, 119, 122, 122, 126, 126, 130, 130, 131, 131, 132, 132, 133, 133, 137, 137, 142, 142, 143, 143, 146, 146, 148, 148, 150, 150, 151, 151, 152, 152, 153, 153, 158, 158, 161, 161, 163, 163, 166, 166, 169, 169, 172, 172, 173, 173, 174, 174, 177, 177, 182, 182, 185, 185, 188, 188, 189, 189, 194, 194, 197, 197, 200, 200, 207, 207, 208, 208, 208, 208, 214, 214, 215, 215, 222, 222, 223, 223, 228, 228, 231, 231, 232, 232, 234, 234, 239, 239, 242, 242, 247, 247, 248, 248], "q = (1/2, 0, 1/2)": [92, 92, 94, 94, 107, 107, 112, 112, 112, 112, 116, 116, 118, 118, 122, 122, 123, 123, 124, 124, 127, 127, 130, 130, 133, 133, 134, 134, 138, 138, 138, 138, 144, 144, 144, 144, 148, 148, 149, 149, 151, 151, 154, 154, 155, 155, 160, 160, 162, 162, 165, 165, 167, 167, 167, 167, 171, 171, 172, 172, 174, 174, 176, 176, 182, 182, 183, 183, 189, 189, 189, 189, 194, 194, 198, 198, 200, 200, 207, 207, 208, 208, 208, 208, 214, 214, 216, 216, 222, 222, 222, 222, 228, 228, 232, 232, 232, 232, 234, 234, 238, 238, 243, 243, 246, 246, 248, 248], "q = (0, 1/2, 1/2)": [92, 92, 94, 94, 110, 110, 112, 112, 115, 115, 116, 116, 116, 116, 121, 121, 122, 122, 122, 122, 127, 127, 131, 131, 133, 133, 134, 134, 137, 137, 138, 138, 143, 143, 143, 143, 147, 147, 149, 149, 151, 151, 152, 152, 157, 157, 161, 161, 162, 162, 165, 165, 165, 165, 170, 170, 172, 172, 174, 174, 174, 174, 176, 176, 183, 183, 183, 183, 189, 189, 191, 191, 194, 194, 195, 195, 201, 201, 204, 204, 207, 207, 210, 210, 214, 214, 215, 215, 218, 218, 223, 223, 228, 228, 232, 232, 233, 233, 235, 235, 239, 239, 243, 243, 247, 247, 248, 248], "q = (0, 0, 1/2)": [93, 93, 94, 94, 109, 109, 113, 113, 114, 114, 117, 117, 119, 119, 121, 121, 121, 121, 123, 123, 125, 125, 129, 129, 131, 131, 133, 133, 138, 138, 141, 141, 141, 141, 147, 147, 147, 147, 150, 150, 150, 150, 151, 151, 157, 157, 160, 160, 162, 162, 165, 165, 168, 168, 171, 171, 171, 171, 172, 172, 172, 172, 177, 177, 181, 181, 184, 184, 187, 187, 190, 190, 196, 196, 197, 197, 199, 199, 206, 206, 207, 207, 209, 209, 214, 214, 217, 217, 218, 218, 223, 223, 227, 227, 231, 231, 233, 233, 236, 236, 238, 238, 244, 244, 246, 246, 248, 248]}, "dispersion_cm-1": {"(ζ, 0, 0)": {"ζ = 0": [0, 0, 0, 42, 49, 60, 66, 69, 74, 82, 83, 86, 87, 90, 91, 91, 96, 99, "…", 238, 241, 246, 246, 248, 249], "ζ = 1/4*": [16, 22, 36, 41, 52, 61, 62, 69, 77, 77, 79, 83, 84, 87, 93, "…", 238, 247, 248, 248, 249], "ζ = 1/2": [30, 30, 42, 42, 64, 64, 68, 68, 73, 73, 79, 79, 81, 81, 87, 87, 89, 89, 107, 107, 110, 110, 111, 111, 113, 113, 121, 121, 123, 123, "…", 232, 232, 233, 233, 235, 235, 248, 248, 249, 249]}, "(0, ζ, 0)": {"ζ = 0": [0, 0, 0, 42, 49, 60, 66, 69, 74, 82, 83, 86, 87, 90, 91, 91, 96, 99, "…", 238, 241, 246, 246, 248, 249], "ζ = 1/4*": [13, 19, 27, 37, 52, 55, 62, 70, 76, 81, 81, 84, 85, 89, 92, "…", 239, 241, 246, 246, 248, 249], "ζ = 1/2": [26, 26, 37, 37, 52, 52, 62, 62, 75, 75, 84, 84, 87, 87, 90, 90, 94, 94, 105, 105, 108, 108, 109, 109, 113, 113, 120, 120, 125, 125, "…", 234, 234, 236, 236, 240, 240, 246, 246, 249, 249]}, "(0, 0, ζ)": {"ζ = 0": [0, 0, 0, 42, 49, 60, 66, 69, 74, 82, 83, 86, 87, 90, 91, 91, 96, 99, "…", 238, 241, 246, 246, 248, 249], "ζ = 1/4*": [71, 77, 77, 79, 80, 86, 88, 91, 92, 94, 99, 101, 102, 103, 107, "…", 240, 242, 242, 244, 247, 247], "ζ = 1/2": [93, 93, 94, 94, 109, 109, 113, 113, 114, 114, 117, 117, 119, 119, 121, 121, 121, 121, 123, 123, 125, 125, 129, 129, 131, 131, 133, 133, 138, 138, "…", 236, 236, 238, 238, 244, 244, 247, 247, 248, 248]}}, "density_of_states": {"bin_width_cm-1": 20, "percent_of_modes": [0, 0, 1, 3, 6, 9, 12, 13, 15, 12, 12, 12, 5]}, "mean_frequency_cm-1": 166, "mean_frequency_by_element_cm-1": {"Zr": 161, "Se": 176}, "debye_temperature_of_the_mean_frequency_K": 318, "widest_gap_cm-1": 0, "zero_point_energy_meV_per_atom": 30.8, "vibrational_free_energy_meV_per_atom": {"50 K": 30, "100 K": 27, "200 K": 10, "298 K": -19, "600 K": -150, "1000 K": -384}, "vibrational_entropy_J_per_K_mol_atoms": {"50 K": 2.4, "100 K": 10.0, "200 K": 23.4, "298 K": 32.6, "600 K": 49.5, "1000 K": 62.1}, "isochoric_heat_capacity_J_per_K_mol_atoms": {"50 K": 6.2, "100 K": 15.8, "200 K": 22.0, "298 K": 23.6, "600 K": 24.6, "1000 K": 24.8}, "isochoric_specific_heat_at_298_K_J_per_g_K": 0.27, "mean_on_site_force_constant_N_per_m": {"Zr": 150, "Se": 157}, "rms_displacement_along_one_axis_at_298_K_Å": {"Zr": 0.069, "Se": 0.07}, "rms_displacement_along_one_axis_at_0_K_Å": {"Zr": 0.036, "Se": 0.037}, "rms_displacement_by_axis_at_298_K_Å": {"Zr": {"a": 0.07, "b": 0.069, "c": 0.069}, "Se": {"a": 0.07, "b": 0.074, "c": 0.067}}}, "ground_state": {"method": "r²SCAN", "program": "dft", "energy_above_hull_meV_per_atom": 0, "magnetic_order": "none"}, "notes_on_the_results": {"notes": ["The zone's boundary is listed only where a wave doubles the cell. The softest mode there has 70% of its kinetic energy on Zr and 30% on Se, and moves the atoms mostly along a.", "The spectrum has no gap wider than 6 cm⁻¹.", "The remaining notes are on the crystal's structure and ground state.", "Learned potentials relaxed some other structures of this formula and put them higher, and DFT didn't calculate them, so one may still be lower."]}, "run_times": {"this_property": ["r²SCAN single point, 166 runs: from 46 s (36 atoms, 64 k-points) to 13 min (72 atoms, 80 k-points) on 16 vCPUs, summing to 9.2 h.", "phonopy, phonon spectrum and thermal properties from given force constants (36 atoms): 2 s on 4 vCPUs (AMD EPYC).", "phonopy, phonon density of states from given force constants (36 atoms): 2 s on 4 vCPUs (AMD EPYC).", "phonopy, phonon dispersion from given force constants (36 atoms): 2 s on 4 vCPUs (AMD EPYC).", "Together these used 148 vCPU-hours."]}}